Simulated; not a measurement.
{"formula": "LiSbOS", "space_group": "Pca2_1", "property": "effective masses", "method": {"name": "r²SCAN+rVV10 without spin–orbit coupling or phonons, as the bare bands' conductivity masses, averaged over each edge's carriers at 300 K", "program": "The DFT code and BoltzTraP2 26.3.1", "known_error": "In our tests against HSE06 with spin–orbit coupling, r²SCAN's mean masses were 8% off for the electrons of 12 semiconductors and 13% off for the holes of nine, which were mostly too light."}, "notes": ["The layers lie in the ac plane.", "A carrier's mass is the harmonic mean over directions.", "The distance to the next band is the least at one k-point, among the states within 0.1 eV of the edge.", "Coordinates of k are in the reciprocal axes of the conventional cell.", "The remaining notes are on the crystal's structure and ground state.", "The gap in r²SCAN+rVV10 is typically 20 to 30% too narrow, by our tests."], "structure": {"cell": {"a": 5.817, "b": 9.221, "c": 5.526}, "sites": [["Li", "4a", 0.1295, 0.041, 0], ["Sb", "4a", 0.0023, 0.7041, 0.1203], ["O", "4a", 0.0754, 0.0945, 0.6556], ["S", "4a", 0.073, 0.7163, 0.6642]], "relaxed_in": "r²SCAN+rVV10", "starting_structure": "a calculated one from the Open Quantum Materials Database"}, "values": {"electron_mass_mₑ": 0.43, "electron_masses_by_direction_mₑ": {"along a": 0.17, "along c": 0.96, "along b": 39}, "electron_mass_within_layers_mₑ": 0.29, "electron_density_of_states_mass_mₑ": 2.0, "effective_density_of_conduction_states_at_300_K_per_cm3": 7e+19, "conduction_bottom_at": "near k = (0.49, 0.02, 0.01)", "distance_to_the_next_conduction_band_eV": 0.0, "hole_mass_mₑ": 0.85, "hole_masses_by_direction_mₑ": {"along a": 0.65, "along c": 0.81, "along b": 1.3}, "hole_mass_within_layers_mₑ": 0.72, "hole_density_of_states_mass_mₑ": 1.7, "effective_density_of_valence_states_at_300_K_per_cm3": 5.4e+19, "valence_top_at": "zone-boundary point k = (0.5, 0.5, 0)", "distance_to_the_next_valence_band_eV": 0.0}, "ground_state": {"method": "r²SCAN+rVV10", "program": "dft", "energy_above_hull_meV_per_atom": 38, "magnetic_order": "none"}, "run_times": {"this_property": ["r²SCAN+rVV10 single point with band energies, 6 runs (16 atoms, 36 k-points): from 11 s (bands at 42 k-points) to 36 s (bands at 320 k-points) on 16 vCPUs, summing to 2.0 min.", "r²SCAN+rVV10 single point with band energies (16 atoms, 36 k-points, bands at 2 k-points): 17 s on 4 vCPUs (Intel Xeon).", "BoltzTraP2, band interpolation and Boltzmann transport (16 atoms, 4 bands, 739 irreducible k-points): 14 s on 4 vCPUs (AMD EPYC).", "Together these used 34 vCPU-minutes."]}}